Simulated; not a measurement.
{"material": "amorphous Zr₇₃Al₂₇", "nominal_atomic_percent": {"Al": 27.0, "Zr": 73.0}, "how_its_cells_were_made": "The learned potential PET-MAD-S 1.6 cooled 6 melts of about 100 atoms (starting temperature 2000 to 2500 K) at 22 to 81 K/ps, with its pressure corrected to DFT's, to 45% of their starting temperature, and then to 300 K in a few ps. VASP, in r²SCAN at one k-point, without spin, then relaxed each glass's atoms and volume at 0 K. So fast a quench leaves more disorder than a real glass has, and the composition may really crystallise or unmix.", "cell": "Number 6 of 6. One cell's values scatter about the glass's.", "atoms_in_the_cell": {"Al": 28, "Zr": 75}, "structure": {"method": "A learned potential's quench, relaxed in r²SCAN by VASP.", "cubic_cell_side_angstrom": 13.009, "positions_angstrom": {"Al": [[7.97, 0.26, 6.3], [10.92, 8.54, 4.49], [8.18, 8.44, 4.46], [5.53, 2.63, 7.35], [9.58, 2.64, 6.61], [9.4, 3.35, 11.52], [5.14, 10.08, 0.13], [5.87, 4.1, 9.5], [6.84, 9.87, 8.69], [3.14, 6.07, 4.03], [1.54, 6.82, 1.93], [6.05, 5.87, 12.22], [1.32, 1.45, 0.4], [9.13, 7.58, 12.5], [5.3, 0.65, 5.55], [11.07, 4.11, 0.62], [10.96, 0.99, 12.67], [11.99, 12.36, 3.39], [0.94, 4.88, 10.27], [0.69, 12.73, 7.43], [3.97, 8.05, 2.1], [12.67, 4.62, 2.74], [2.95, 12.42, 9.6], [10.66, 11.66, 11.28], [3.81, 2.43, 0.28], [12.36, 8.2, 9.81], [10.08, 6.82, 8.42], [6.13, 2.9, 2.14]], "Zr": [[5.2, 6.82, 9.39], [5.29, 8.14, 4.52], [0.22, 0.07, 10.39], [4.53, 9.18, 7.25], [11.54, 6.83, 1.47], [1.74, 12.16, 2.6], [6.59, 10.74, 5.69], [11.16, 5.91, 11.24], [11.7, 10.89, 8.57], [12.19, 1.9, 2.18], [2.23, 2.15, 10.66], [5.0, 5.73, 6.48], [1.05, 10.29, 10.97], [5.4, 12.34, 8.01], [8.33, 5.13, 0.79], [7.86, 2.06, 8.98], [12.24, 8.28, 7.0], [3.22, 11.62, 5.55], [12.56, 9.62, 2.49], [2.11, 3.38, 2.85], [1.17, 4.37, 0.3], [12.87, 11.96, 0.39], [4.51, 5.22, 1.52], [1.74, 10.14, 8.02], [6.97, 5.65, 3.96], [1.66, 4.17, 5.79], [8.13, 5.74, 10.28], [4.92, 1.5, 10.21], [3.97, 9.8, 10.32], [4.39, 3.39, 4.71], [11.98, 3.42, 5.27], [7.8, 4.73, 7.32], [7.07, 0.27, 3.35], [3.7, 7.5, 12.36], [10.95, 0.18, 6.7], [9.66, 11.13, 4.56], [3.1, 4.29, 8.37], [9.77, 12.19, 1.46], [10.66, 1.14, 9.62], [3.01, 1.3, 7.32], [8.88, 2.25, 1.36], [9.91, 4.16, 3.41], [8.7, 12.02, 8.92], [9.49, 9.08, 9.99], [9.62, 9.08, 1.94], [12.41, 2.88, 11.36], [7.3, 2.86, 4.86], [6.09, 11.76, 10.82], [9.92, 1.15, 4.12], [2.33, 7.22, 6.55], [6.64, 8.47, 11.26], [0.74, 7.24, 12.17], [2.0, 9.67, 0.74], [3.11, 12.36, 12.53], [0.92, 1.1, 4.91], [8.31, 0.53, 11.72], [2.16, 9.0, 4.11], [0.2, 2.53, 8.13], [0.06, 6.6, 4.57], [7.32, 10.55, 2.55], [3.98, 0.95, 3.02], [3.66, 4.71, 11.3], [6.54, 3.03, 12.24], [7.32, 7.49, 7.18], [10.06, 6.13, 5.72], [12.8, 5.67, 7.7], [9.42, 9.51, 6.99], [12.9, 10.76, 5.52], [2.24, 7.36, 9.43], [10.45, 4.05, 8.84], [11.53, 9.21, 12.49], [5.94, 0.02, 0.63], [8.22, 10.46, 12.49], [4.49, 10.84, 2.85], [6.72, 7.71, 1.46]]}}, "density": {"method": "The volume that VASP's r²SCAN gave after the learned potential's quench.", "known_error": "Against 31 measured amorphous metals it was 3% high on average, and its root-mean-square error in a change was 9%.", "g_per_cm3": 5.73}, "resistivity": {"method": "Calculated by the Kubo–Greenwood formula, in r²SCAN without spin, by our plane-wave PAW DFT code, at 500 eV on a shifted 3×3×3 mesh. The formula's delta function is broadened to a half-width of 0.1 eV at 1/e of its height. The conductivity is averaged over the axes. The structure is VASP's relaxed one, with no thermal motion, so the temperature enters only by the Fermi function. Spin–orbit coupling, localisation beyond the cell, and a real sample's impurities, voids and surfaces are left out.", "known_error": "It narrowly missed our bar on 93 measured amorphous metals with under 40% of Mn, Fe and Co. It was about 10% low on average, and the root-mean-square error of the logarithm was 26% (32% among films), against 53% for one constant. By a split made afterwards, the 71 that are based on transition metals give 21% against 28%, with 83% of clearly different pairs in the right order, where our bar is 85%. All ten that measure over 300 µΩ cm came out at 0.4 to 0.7 of that. Only one of the 93 held nitrogen, and none was a boride or phosphide of an early transition metal.", "cautions": ["Some of these results are doubtful; see the notes after them."], "at_300_k_microohm_cm": 179.0, "at_other_broadenings_microohm_cm": {"0.05 eV": 177.0, "0.2 eV": 170.0, "0.4 eV": 162.0}, "notes_on_the_results": {"cautions": ["In this cell, the program found no broadening at which the conductivity is level at 300 K.", "Among the checked alloys that were calculated at 100 to 200 µΩ cm, one constant did as well as this method (22%), so a small difference from another such alloy may not be real."]}}, "density_of_states": {"method": "Our sums over the same levels, in r²SCAN without spin, by our plane-wave PAW DFT code, each broadened by exp(−x²/s²) with s = 0.15 eV, and counting both spins.", "known_error": "It wasn't checked against measurements. A measured Sommerfeld coefficient is larger than the bare one, by the electrons' coupling to vibrations and spins.", "at_the_fermi_level_per_ev_and_atom": 0.95}, "run_times": ["r²SCAN ground state and Kubo–Greenwood sums in our DFT code (103 atoms): 263 s on 16 vCPUs (AMD EPYC)."]}